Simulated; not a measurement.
{"formula": "Ca3Ag9In2", "space_group": "Immm", "property": "electric field gradients and quadrupole couplings", "method": {"name": "r²SCAN", "program": "dft", "known_error": "In our tests on 74 crystals, 83 quadrupole couplings of various elements lay typically 10% from the measured ones, and within 25% four times in five, though small ones can be far off."}, "notes": ["The gradients are for atoms at rest. Vzz is the tensor's principal value of largest size. A coupling is the size of eQVzz/h, for the isotope's tabulated quadrupole moment Q (Stone, IAEA, INDC(NDS)-0833, 2021). A site's number counts its element's sites in the structure's order.", "Spin–orbit coupling is left out, which can move the gradients at and beside In. In our tests it moved some heavy elements' by next to nothing, and Bi's in Bi₂Se₃ by over half."], "caution": "Some of these results are doubtful; see the notes after them.", "structure": {"cell": {"a": 4.68, "b": 9.58, "c": 13.769}, "sites": [["Ca", "2a", 0, 0, 0], ["Ca", "4i", 0, 0, 0.2926], ["Ag", "2d", 0.5, 0, 0.5], ["Ag", "8l", 0, 0.2842, 0.1334], ["Ag", "8l", 0, 0.3582, 0.3313], ["In", "4h", 0, 0.1909, 0.5]], "relaxed_in": "r²SCAN", "starting_structure": "a calculated one from the Alexandria database"}, "values": {"sites": {"Ca1": {"Vzz_1e21_V_per_m2": 0.77, "asymmetry": 0.73, "isotope": "43Ca", "quadrupole_coupling_size_MHz": 0.759, "highest_NQR_line_MHz": 0.154}, "Ca2": {"Vzz_1e21_V_per_m2": -1.01, "asymmetry": 0.85, "isotope": "43Ca", "quadrupole_coupling_size_MHz": 0.998, "highest_NQR_line_MHz": 0.197}, "Ag1": {"Vzz_1e21_V_per_m2": 2.07, "asymmetry": 0.34}, "Ag2": {"Vzz_1e21_V_per_m2": 6.08, "asymmetry": 0.48}, "Ag3": {"Vzz_1e21_V_per_m2": -5.06, "asymmetry": 0.31}, "In": {"Vzz_1e21_V_per_m2": 6.64, "asymmetry": 0.85, "Vzz_axis": "along b", "isotope": "115In", "quadrupole_coupling_size_MHz": 124, "highest_NQR_line_MHz": 19.4}}}, "ground_state": {"method": "r²SCAN", "program": "dft", "energy_above_hull_meV_per_atom": 43, "magnetic_order": "none"}, "notes_on_the_results": {"notes": ["At In, a coarser mesh of k-points changes the gradient by 8%.", "By Löwdin's projections, In's p orbital along the axis of Vzz holds 0.83 electrons, and the two across it 0.95 each on average. These counts move charge from anions to cations, so they compare only between sites with like neighbours, and to about 0.03 electron. In our tests an imbalance of under 0.2 electron followed the gradient poorly.", "At Ca1, Ca2, Ag1, Ag2 and Ag3, a coarser mesh of k-points may change the gradient by up to a quarter, or by 0.04 × 10²¹ V/m² where it is small.", "Where the asymmetry is near 1, Vzz's sign and axis say little."]}, "run_times": {"this_property": ["r²SCAN single point with electric field gradients, 2 runs (14 atoms): 10 s (288 k-points) and 21 s (675 k-points) on 16 vCPUs (AMD EPYC).", "r²SCAN single point (14 atoms, 288 k-points): 21 s on 16 vCPUs (AMD EPYC).", "Together these used 14 vCPU-minutes."]}}